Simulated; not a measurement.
{"formula": "CoCr2O4", "space_group": "Fd-3m", "property": "band gap and magnetic moments under pressure", "method": {"name": "r²SCAN+U (U = 2.3 eV on Co and 1 eV on Cr), from cells of slightly less and more volume with the shape and atoms relaxed, at 0 K", "program": "dft", "known_error": "In our tests of r²SCAN on nine mostly stiff crystals without moments, the gap's dE/d ln V was on average 1.0 eV from the measured one and its dE/dP 7 meV per GPa, though a soft crystal's error per GPa can be many times that, and those tests say nothing of a magnet's slopes."}, "notes": ["The remaining notes are on the crystal's structure and ground state.", "In our tests on oxides, the gap in r²SCAN with a U missed measured ones by 0.5 eV on average, and was about as often too wide as too narrow.", "r²SCAN+U can choose the wrong magnetic order, or give one to a crystal that really has none."], "caution": "Some of these results are doubtful; see the notes after them.", "structure": {"origin_choice": 2, "cell": {"a": 8.351}, "sites": [["Co", "8a", 0.125, 0.125, 0.125], ["Cr", "16d", 0.5, 0.5, 0.5], ["O", "32e", 0.2619, 0.2619, 0.2619]], "relaxed_in": "r²SCAN+U (U = 2.3 eV on Co and 1 eV on Cr)", "starting_structure": "a measured one from the Crystallography Open Database"}, "values": {"gap_slope_with_pressure_meV_per_GPa": -0.5, "gap_slope_with_log_volume_eV": 0.1, "least_direct_gap_slope_with_log_volume_eV": -0.57, "log_moment_slope_with_log_volume": 0.25, "hydrostatic_bulk_modulus_GPa": 199}, "measured": ["The measured bulk modulus is 209 ± 8 GPa, by x-ray diffraction under pressure (Efthimiopoulos et al., Physical Review B, 2015).", "A bulk modulus that is fitted to volumes under pressure depends on how fast the fit lets it rise with pressure, and can be off by several per cent. At room temperature it also tends to lie below its value at 0 K."], "ground_state": {"method": "r²SCAN+U", "program": "dft", "energy_above_hull_meV_per_atom": 0, "band_gap_eV": 2.66, "magnetic_order": "ferrimagnetic"}, "notes_on_the_results": {"notes": ["With 2% less and more volume (steps of 0.02 in ln V), and the shape and atoms relaxed, in the same magnetic order, the pressure changes by +4.15 and −3.80 GPa, which is a bulk modulus of 199 GPa.", "The r²SCAN+U gap changes by −5 meV when squeezed and by −1 meV when stretched, so dE/d ln V is 0.10 eV and dE/dP is −0.5 meV per GPa. The two sides differ, so that slope is rough.", "The least direct gap changes by +11 meV when squeezed and by −12 meV when stretched, so its dE/d ln V is −0.57 eV and its dE/dP is 2.9 meV per GPa.", "The integral of the spin density's size, which is 1.26 μB per atom, changes by −0.50% when squeezed and by +0.49% when stretched, so d ln m/d ln V is 0.25. The net moment doesn't change.", "A slope of under 1 eV in the volume is within the method's error, so even its sign is unsure."]}, "run_times": {"this_property": ["r²SCAN+U relaxation in a fixed cell, 3 runs (14 atoms, 7×7×7 k-mesh, spin-polarised): from 8 s (1 step) to 13 s (3 steps) on 16 vCPUs (AMD EPYC), summing to 31 s.", "r²SCAN+U single point with band energies, 3 runs (14 atoms, 7×7×7 k-mesh, bands at 26 k-points, spin-polarised): 19 to 21 s each on 4 vCPUs (AMD EPYC), summing to 60 s.", "Together these used 12 vCPU-minutes."]}}